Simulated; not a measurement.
{"formula": "Sm3MgAlS7", "space_group": "P6_3", "property": "band gap", "method": {"name": "HSE06, without phonons or spin–orbit coupling", "program": "our DFT code", "known_error": "In our tests on six semiconductors with 4f electrons in the core, HSE06's gap was narrower than the measured one, mostly an edge of absorption, by 0.35 eV on average and by up to 0.6."}, "notes": ["HSE06's band edges were sought on its k-mesh, at points where the ground state's bands lie at or near their edges, and where its own levels pointed to a narrower gap. So a place that symmetry doesn't fix is usually taken from those bands, and is only rough.", "Real 4f levels can lie within the gap, and absorb light below it.", "Coordinates of k are in the reciprocal axes of the conventional cell.", "The remaining notes are on the crystal's structure and ground state.", "Sm is calculated as trivalent, with its 4f electrons held in the core, so their moment and levels are left out. Its PAW file is pslibrary's, regenerated with an added f projector that was set by agreement with VASP.", "Sm's empty 4f level may really lie below the conduction band, and narrow the gap."], "values": {"band_gap_eV": 3.46, "gap_type": "indirect", "valence_top_at": "Γ", "conduction_bottom_at": "near k = (0.31, 0.34, 0.43)", "least_direct_gap_eV": 3.77, "least_direct_gap_at": "Γ"}, "structure": {"cell": {"a": 9.863, "c": 6.184}, "sites": [["Sm", "6c", 0.1512, 0.3794, 0], ["Mg", "2a", 0, 0, 0.3191], ["Al", "2b", "1/3", "2/3", 0.4223], ["S", "2b", "1/3", "2/3", 0.7833], ["S", "6c", 0.0956, 0.5739, 0.2715], ["S", "6c", 0.1003, 0.24, 0.5791]], "relaxed_in": "r²SCAN", "starting_structure": "a guess, made by putting other elements into another crystal's structure, and relaxing or resizing it with learned potentials"}, "ground_state": {"method": "r²SCAN", "program": "our DFT code", "energy_above_hull_meV_per_atom": 2, "band_gap_eV": 2.91, "magnetic_order_without_4f_moments": "none"}, "run_times": {"this_property": ["Our DFT code, HSE06 single point with band energies (24 atoms, 36 k-points, bands at 4 k-points): 8.2 min on 16 vCPUs (Intel Xeon)."]}}